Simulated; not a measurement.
{"material": "amorphous SiO₂/largely crystalline HfO₂ with an oxide layer of 75% Li and 25% V", "family": "dipole layers between amorphous silica and largely crystalline hafnia", "design": {"dopant": "V", "codopant": "Li", "share": 75}, "added_cations_1e14_per_cm2": {"Li": 5.44, "V": 1.81}, "method": "Learned potentials made this structure. NEP89 quenched the two films, and PET-MAD relaxed them, and then, with every mass set to 25 u, melted the middle of the stack at 5000 K, held it at 3200 K for 4.5 ps, cooled it to 1400 K in 9 ps and then to 100 K, and relaxed it. r²SCAN at 500 eV (PAW, Γ point, dipole correction) then relaxed it for up to 12 steps, towards 0.12 eV/Å. Atoms tagged 0 stayed where the potentials put them, and those tagged 2 moved as one body. The undoped stacks' and crystalline oxides' values were calculated beforehand in the DFT code, with the same PAW files. A threshold shift is the vacuum step of a blank, which is the same stack with a layer of HfO₂, less this stack's.", "check_against_measurements": "This method missed its check: for six elements, differences between mean shifts were 0.32 V off, where 0.25 was allowed and predicting no change gives 0.44. That supports a large change's direction, and not its size. The other quantities are unchecked. No measured shift was compared for Li. No measured shift was compared for V.", "limits": "There is no silicon channel, gate metal or fixed charge, and the layer was put at the interface by hand. The potentials have no explicit long-range electrostatics. PET-MAD's energies favour large dipoles more than r²SCAN's do, so it probably exaggerates differences between layers. The slab's free faces can set its gap. The melt's height is fixed by an assumed volume for each oxide, which the added thickness mostly repeats.", "note": "This is one small glass. Its step scatters from glass to glass by 0.6 to 1.2 V, depending on the layer, so only the mean of many is a prediction. A state's shares are as the DFT code divides it among the atoms, and another division would give other shares.", "zero_of_the_shifts": "The blank only adds HfO₂ to HfO₂, which should shift nothing, yet its vacuum step lies 0.26 ± 0.05 V from that of the stack with no layer, for an unknown cause. So the zero of these shifts is unsure by about that much, and those from the blank were mostly more negative than the measured ones.", "threshold_shift_of_all_cells_V": {"mean": -0.813, "standard_error": 0.087, "cells": 126, "mean_from_the_stack_with_no_layer": -0.547}, "r2SCAN": {"vacuum_step_hafnia_less_silica_eV": 0.162, "slab_gap_eV": 2.406, "highest_filled_state_shares": {"O": 0.94, "Si": 0.0, "Hf": 0.06, "Li": 0.0, "V": 0.0}, "lowest_empty_state_shares": {"O": 0.28, "Si": 0.01, "Hf": 0.03, "Li": 0.0, "V": 0.69}, "threshold_shift_V": -0.616, "largest_force_left_eV_per_angstrom": 0.053, "dopants": {"Li": {"effective_coordination_number": 2.88, "oxygen_bond_angstrom": 1.943, "share_of_its_oxygens_on_Si": 0.53, "share_of_its_oxygens_on_Hf": 0.74}, "V": {"effective_coordination_number": 3.87, "oxygen_bond_angstrom": 1.706, "share_of_its_oxygens_on_Si": 0.62, "share_of_its_oxygens_on_Hf": 0.25}}, "Si_O_Si_bridges": 39, "oxygens_on_one_Si": 18, "O_O_bonds": 0}, "structure_from_the_learned_potentials": {"cell_angstrom": [10.5, 10.5, 29.0], "elements": "O O Si Si Si O O O Si O O Si O O Si O Si O Si Si O O O O O Si O Si O O O O Si O Si Si O O Si O O O O Si O O O O O O Si O O Si O O O O O O Si O Si O Si Si O O O Si Si O O O O O O O Hf O O Hf O Hf O Hf Hf O Hf O Hf Hf O O Hf O O O Hf O O O O O O Hf O O Hf O O Hf O O Hf O Hf O Hf O Hf Hf Hf O Hf O Hf O O O Hf O O O O O O O O O Hf O O Hf O Li Li O O O O O V Li Li O Li Li O V", "tags": "1110001110011001101110100001111000000010001001111010111100111110101110002211112111212211122112112221222112211121111121111221221112121211221111121111111111111111", "positions_angstrom": [[6.338, 0.545, 11.182], [9.5, 0.853, 10.941], [0.864, 6.231, 11.472], [5.177, 0.056, 7.226], [10.236, 8.836, 7.612], [8.065, 0.122, 8.925], [0.501, 2.278, 12.753], [1.296, 10.419, 10.871], [9.482, 5.071, 15.137], [1.141, 4.42, 8.006], [4.697, 5.555, 6.045], [1.665, 3.199, 12.117], [8.415, 5.492, 16.239], [2.021, 5.082, 5.641], [1.091, 3.98, 6.439], [1.965, 2.497, 15.283], [6.726, 0.656, 12.796], [6.965, 6.523, 7.189], [9.07, 10.115, 10.046], [4.752, 4.029, 9.648], [1.434, 6.47, 9.926], [5.476, 10.496, 8.789], [7.977, 6.846, 9.534], [4.266, 1.364, 6.827], [8.49, 2.088, 7.196], [3.159, 6.142, 6.171], [2.283, 10.496, 5.855], [5.204, 0.883, 10.094], [0.994, 4.662, 11.784], [2.043, 2.48, 10.7], [2.912, 3.483, 13.122], [9.384, 10.019, 6.816], [2.674, 8.983, 6.369], [4.204, 9.258, 6.947], [2.622, 1.268, 6.839], [8.585, 3.684, 6.852], [8.774, 4.814, 8.033], [2.877, 6.382, 7.758], [2.241, 0.957, 10.114], [6.706, 0.15, 6.62], [2.934, 7.616, 5.487], [1.292, 8.655, 7.201], [1.65, 7.264, 12.442], [8.154, 0.487, 7.347], [1.854, 2.555, 6.261], [8.446, 8.975, 11.001], [3.223, 4.565, 9.564], [5.789, 10.239, 13.7], [5.316, 4.46, 11.112], [9.471, 7.399, 7.419], [3.232, 3.464, 14.74], [7.084, 4.106, 6.262], [7.337, 6.923, 12.049], [1.267, 8.433, 13.596], [5.064, 2.438, 9.617], [6.903, 7.281, 14.614], [10.009, 3.853, 6.006], [5.543, 4.683, 8.409], [2.206, 6.552, 17.392], [9.851, 6.71, 11.309], [8.433, 7.369, 10.973], [3.142, 4.853, 15.558], [1.042, 6.828, 16.251], [2.164, 1.002, 8.399], [7.493, 6.285, 13.51], [2.068, 5.464, 8.822], [10.218, 8.832, 13.313], [3.73, 0.482, 10.624], [6.599, 4.918, 13.561], [8.352, 6.4, 8.051], [6.032, 5.204, 6.935], [10.206, 9.215, 9.192], [9.275, 3.314, 21.868], [1.769, 10.175, 21.249], [1.788, 1.737, 19.78], [8.284, 0.406, 13.177], [9.546, 10.298, 17.97], [4.998, 6.777, 17.788], [3.212, 8.575, 21.698], [0.086, 8.498, 19.515], [7.662, 4.396, 20.02], [8.898, 8.404, 18.266], [9.853, 8.658, 23.513], [5.885, 3.756, 20.518], [1.8, 1.58, 23.174], [2.98, 1.538, 21.511], [5.975, 2.86, 16.636], [5.001, 5.728, 20.547], [6.26, 10.283, 17.33], [4.029, 3.357, 21.664], [8.586, 1.395, 21.663], [0.523, 0.011, 19.48], [2.439, 3.37, 17.818], [6.71, 4.731, 22.408], [5.849, 10.483, 20.586], [10.377, 5.245, 19.314], [9.666, 7.008, 21.627], [7.112, 7.721, 23.439], [5.837, 6.595, 22.488], [4.341, 1.278, 19.824], [9.78, 10.15, 21.373], [1.404, 3.53, 21.375], [1.88, 8.626, 23.328], [7.356, 8.693, 16.767], [1.558, 7.787, 15.07], [0.526, 6.901, 23.088], [1.623, 6.79, 21.389], [9.644, 1.727, 19.791], [5.98, 7.397, 19.526], [2.512, 5.104, 19.592], [1.792, 5.005, 23.397], [1.272, 6.885, 19.297], [9.583, 3.461, 14.872], [9.041, 5.832, 13.77], [10.355, 0.282, 12.786], [4.731, 1.015, 16.953], [8.619, 5.218, 21.629], [6.662, 1.997, 21.151], [3.248, 1.527, 18.205], [6.987, 0.78, 18.886], [3.813, 5.067, 17.447], [2.923, 5.151, 21.689], [0.412, 3.363, 23.068], [7.605, 6.718, 18.369], [8.282, 8.518, 22.034], [9.795, 1.398, 23.356], [6.728, 6.538, 16.521], [10.395, 7.415, 17.229], [10.348, 0.829, 14.944], [7.279, 10.311, 22.032], [8.612, 1.716, 17.974], [9.816, 5.189, 23.409], [10.478, 2.434, 17.248], [5.296, 8.366, 21.251], [7.318, 6.83, 21.077], [2.912, 8.041, 19.777], [3.841, 6.741, 22.749], [4.207, 10.499, 21.936], [2.008, 9.846, 13.436], [2.103, 10.387, 18.126], [1.059, 3.638, 19.288], [5.239, 9.296, 18.824], [7.642, 8.888, 19.828], [0.587, 10.248, 22.962], [4.622, 2.767, 15.079], [8.49, 4.951, 18.406], [1.317, 8.71, 10.188], [5.649, 4.864, 16.329], [0.483, 5.462, 15.581], [7.697, 3.382, 17.58], [6.321, 2.281, 12.955], [7.326, 1.207, 16.348], [0.26, 2.308, 15.513], [9.469, 2.683, 11.358], [3.879, 10.294, 13.493], [4.989, 3.5, 18.392], [7.325, 9.213, 14.379], [3.394, 8.925, 18.279], [7.967, 3.788, 11.446], [6.544, 3.812, 12.214]]}, "structure_after_r2SCAN": {"cell_angstrom": [10.5, 10.5, 29.0], "elements": "O O Si Si Si O O O Si O O Si O O Si O Si O Si Si O O O O O Si O Si O O O O Si O Si Si O O Si O O O O Si O O O O O O Si O O Si O O O O O O Si O Si O Si Si O O O Si Si O O O O O O O Hf O O Hf O Hf O Hf Hf O Hf O Hf Hf O O Hf O O O Hf O O O O O O Hf O O Hf O O Hf O O Hf O Hf O Hf O Hf Hf Hf O Hf O Hf O O O Hf O O O O O O O O O Hf O O Hf O Li Li O O O O O V Li Li O Li Li O V", "tags": "1110001110011001101110100001111000000010001001111010111100111110101110002211112111212211122112112221222112211121111121111221221112121211221111121111111111111111", "positions_angstrom": [[6.306, 0.608, 11.169], [9.456, 0.819, 10.977], [0.779, 6.202, 11.45], [5.177, 0.056, 7.226], [10.236, 8.836, 7.612], [8.065, 0.122, 8.925], [0.384, 2.266, 12.741], [1.277, 10.394, 10.84], [9.233, 5.086, 15.184], [1.141, 4.42, 8.006], [4.697, 5.555, 6.045], [1.553, 3.181, 12.115], [8.107, 5.505, 16.226], [2.021, 5.082, 5.641], [1.091, 3.98, 6.439], [1.738, 2.549, 15.312], [6.607, 0.668, 12.801], [6.965, 6.523, 7.189], [9.06, 10.095, 10.049], [4.737, 4.026, 9.638], [1.398, 6.457, 9.92], [5.476, 10.496, 8.789], [7.929, 6.834, 9.523], [4.266, 1.364, 6.827], [8.49, 2.088, 7.196], [3.159, 6.142, 6.171], [2.283, 10.496, 5.855], [5.169, 0.9, 10.077], [0.882, 4.63, 11.731], [2.001, 2.464, 10.719], [2.752, 3.516, 13.152], [9.384, 10.019, 6.816], [2.674, 8.983, 6.369], [4.204, 9.258, 6.947], [2.622, 1.268, 6.839], [8.585, 3.684, 6.852], [8.774, 4.814, 8.033], [2.877, 6.382, 7.758], [2.212, 0.949, 10.117], [6.706, 0.15, 6.62], [2.934, 7.616, 5.487], [1.292, 8.655, 7.201], [1.53, 7.235, 12.447], [8.154, 0.487, 7.347], [1.854, 2.555, 6.261], [8.401, 8.956, 10.974], [3.212, 4.564, 9.56], [5.628, 10.241, 13.642], [5.293, 4.43, 11.108], [9.471, 7.399, 7.419], [3.023, 3.499, 14.776], [7.084, 4.106, 6.262], [7.242, 6.94, 12.044], [1.103, 8.394, 13.597], [5.01, 2.435, 9.555], [6.692, 7.325, 14.609], [10.009, 3.853, 6.006], [5.543, 4.683, 8.409], [1.895, 6.604, 17.447], [9.765, 6.662, 11.289], [8.358, 7.353, 10.974], [2.896, 4.881, 15.598], [0.752, 6.866, 16.292], [2.164, 1.002, 8.399], [7.341, 6.341, 13.53], [2.068, 5.464, 8.822], [10.067, 8.805, 13.279], [3.709, 0.49, 10.624], [6.469, 4.953, 13.583], [8.352, 6.4, 8.051], [6.032, 5.204, 6.935], [10.206, 9.215, 9.192], [8.954, 3.358, 21.905], [1.448, 10.219, 21.286], [1.454, 1.78, 19.814], [8.156, 0.412, 13.2], [9.237, 10.33, 18.001], [4.688, 6.85, 17.799], [2.891, 8.619, 21.734], [-0.246, 8.522, 19.541], [7.339, 4.434, 20.054], [8.586, 8.441, 18.286], [9.533, 8.703, 23.549], [5.566, 3.801, 20.566], [1.479, 1.624, 23.211], [2.66, 1.582, 21.548], [5.696, 2.918, 16.71], [4.684, 5.779, 20.581], [5.928, 10.331, 17.392], [3.708, 3.401, 21.7], [8.265, 1.44, 21.7], [0.199, 0.043, 19.524], [2.142, 3.414, 17.866], [6.389, 4.775, 22.445], [5.526, 10.541, 20.636], [10.064, 5.296, 19.342], [9.345, 7.053, 21.664], [6.791, 7.766, 23.476], [5.516, 6.639, 22.524], [4.012, 1.339, 19.863], [9.459, 10.194, 21.409], [1.084, 3.575, 21.411], [1.56, 8.67, 23.364], [7.017, 8.747, 16.779], [1.327, 7.748, 15.076], [0.205, 6.945, 23.124], [1.302, 6.834, 21.426], [9.327, 1.762, 19.82], [5.657, 7.445, 19.558], [2.197, 5.153, 19.636], [1.471, 5.05, 23.434], [0.967, 6.93, 19.358], [9.357, 3.48, 14.868], [8.886, 5.9, 13.817], [10.217, 0.275, 12.862], [4.426, 1.094, 17.02], [8.298, 5.262, 21.666], [6.333, 2.037, 21.201], [2.908, 1.553, 18.246], [6.676, 0.839, 18.927], [3.525, 5.124, 17.492], [2.602, 5.195, 21.725], [0.091, 3.407, 23.105], [7.292, 6.754, 18.373], [7.961, 8.562, 22.071], [9.475, 1.442, 23.393], [6.437, 6.584, 16.532], [10.068, 7.511, 17.175], [10.159, 0.842, 14.969], [6.958, 10.356, 22.069], [8.316, 1.735, 18.003], [9.495, 5.233, 23.446], [10.208, 2.429, 17.25], [4.975, 8.41, 21.287], [6.997, 6.884, 21.108], [2.6, 8.086, 19.814], [3.521, 6.786, 22.786], [3.886, 10.543, 21.972], [1.855, 9.804, 13.453], [1.785, 10.408, 18.175], [0.752, 3.691, 19.336], [4.91, 9.352, 18.868], [7.313, 8.934, 19.831], [0.267, 10.292, 22.999], [4.415, 2.807, 15.097], [8.174, 4.994, 18.445], [1.321, 8.683, 10.228], [5.362, 4.912, 16.382], [0.215, 5.456, 15.695], [7.439, 3.42, 17.599], [6.21, 2.29, 13.003], [7.029, 1.22, 16.4], [0.036, 2.34, 15.541], [9.382, 2.647, 11.404], [3.732, 10.237, 13.367], [4.702, 3.579, 18.452], [7.08, 9.269, 14.548], [3.083, 8.944, 18.298], [7.922, 3.796, 11.551], [6.475, 3.814, 12.27]]}, "run_times": ["melt and quench of 2 cells with the learned potential PET-MAD, 64 runs (160 atoms): 2,052 to 5,844 s each on 4 vCPUs (AMD EPYC, Intel Xeon).", "r²SCAN relaxation, 127 runs (160 atoms): 99 to 671 s each on 16 vCPUs (AMD EPYC, Intel Xeon).", "HSE06 single point, 4 runs (160 atoms): 463 to 882 s each on 16 vCPUs (AMD EPYC, Intel Xeon)."]}